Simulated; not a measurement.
{"formula": "TlCoTiS3", "space_group": "P2_1/m", "property": "Bader charges", "method": {"name": "r²SCAN, with Bader's analysis of the density", "program": "our DFT code", "known_error": "In our tests on over 100 crystals, our DFT code's and VASP's mean charges of an element differed by 0.01 e in the median, and by about 0.3 e at most, in perchlorates, where our DFT code's match a calculation with all the electrons."}, "notes": ["Sites are numbered by element in the order of the structure's list, and are given only where an element's atoms differ by 0.05 e or more.", "A Bader charge is not an oxidation state: in a salt it's usually smaller, and in an alloy it also counts how the atoms share the space.", "Our own script averages the atoms' charges, and gives any maximum of the density on a bond between two like atoms of a non-metal or metalloid to those atoms.", "The values leave out spin–orbit coupling.", "The remaining notes are on the crystal's structure and ground state.", "A non-collinear magnetic order, of which none was calculated, may be lower.", "r²SCAN's large moments can open a gap in a chalcogenide or pnictide of Fe, Co or Ni that is really a metal, as FeSe is, though a real gap may also be over twice as wide.", "r²SCAN can choose the wrong magnetic order, or give one to a crystal that really has none."], "caution": "The crystal's structure or ground state is in some doubt; see the notes after the results.", "values": {"mean_charges_e": {"Tl": 0.64, "Co": 0.62, "Ti": 1.78, "S": -1.01}, "charges_of_unlike_sites_e": {"S1": -1.01, "S2": -1.06, "S3": -0.98}, "mean_basin_volumes_Å3": {"Tl": 29.6, "Co": 11.8, "Ti": 9.0, "S": 24.6}}, "structure": {"cell": {"a": 7.868, "b": 3.532, "c": 9.889, "beta": 115.16}, "sites": [["Tl", "2e", 0.2946, 0.25, 0.2811], ["Co", "2e", 0.0687, 0.25, 0.6134], ["Ti", "2e", 0.7016, 0.25, 0.1637], ["S", "2e", 0.0906, 0.25, 0.8457], ["S", "2e", 0.5427, 0.25, 0.882], ["S", "2e", 0.7684, 0.25, 0.4236]], "relaxed_in": "r²SCAN", "starting_structure": "a calculated one from the Alexandria database"}, "ground_state": {"method": "r²SCAN", "program": "our DFT code", "energy_above_hull_meV_per_atom": 0, "magnetic_order": "antiferromagnetic"}, "notes_on_the_results": {"notes": ["The remaining notes are on the crystal's structure and ground state.", "The crystal's relaxation moved far from the starting structure."]}, "run_times": {"this_property": ["Our DFT code, r²SCAN single point with Bader charges (12 atoms, 192 k-points, spin-polarised): 38 s on 16 vCPUs (AMD EPYC)."]}}